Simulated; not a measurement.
{"material": "amorphous InGaZnO₄", "defect": "Hf in place of In", "method": "These results are calculated by density functional theory, in the hybrid HSE06 unless a key names another functional. The film is modelled by 6 periodic cells, with no surface, which were chosen from 8 for a low energy and a wide gap. First the learned potential PET-MAD-S 1.6 quenched them from the melt at about 60 K/ps, with springs to keep hot anions from pairing. r²SCAN then aged each by keeping whichever of over 100 local disturbances lowered it, and r²SCAN+rVV10 relaxed it to zero stress. Plain r²SCAN then relaxed its atoms once more. Each site is a random In atom of a cell. The film only relaxes about the defect, and isn't melted or annealed with it, so an impurity that was there during growth may be bonded otherwise. Our plane-wave PAW DFT code relaxed each charge at fixed volume and spin, first in r²SCAN (500 eV) from distorted starts and from the neighbouring charges' structures, and then in HSE06 (450 eV) from the best of those, at the k-point (¼, ¼, ¼), with Γ too for the band edges. Spin–orbit coupling and zero-point motion are left out. Charged cells have Kumagai and Oba's correction, and vertical levels that of Gake et al., both in our own code, with the film's dielectric constants from perturbation theory in r²SCAN, at Γ in one to three of its cells.", "known_error": "In our tests, mostly on vacancies, H and main-group guests in oxides and nitrides, a site's thermodynamic level in HSE06 moved by 0.05 eV in VASP at the same structures (root mean square), by 0.2 in a cell four times as large, and by 0.2 with 60% more starts, which moved a mean of six sites by 0.1. Most hardly moved, and a few by 1 eV or more. Those starts moved HSE06's vertical levels by 0.4 eV, and formation energies in both HSE06 and r²SCAN by 0.2, apart from two sites in Si₃N₄. Where we compared them, HSE06's gaps of such cells lay from about 1.5 eV under measured ones (SiO₂ and AlN) to about 1 over (Nb₂O₅), so whether a level near an edge is in a real film's gap isn't settled.", "check_against_measurements": "In HSE06, eleven vertical levels in amorphous oxides were 0.9 eV from measured absorption, photoemission and detrapping energies (root mean square), which misses our bar of 0.6, though an absorption also has the attraction that these leave out. The error in a change was 1.2 eV, against 2.1 for predicting none. HSE06's thermodynamic levels in two silicate glasses failed against redox potentials in melts: under 80% of pairs were in order, and changes were worse than predicting none. A melt compensates each charge and these cells don't, and the errors follow the defect's charge, by about 1 eV for each unit.", "definitions": "A level is the Fermi level at which two relaxed charges are equal in energy, whatever barrier lies between them. A vertical level keeps the atoms of its first charge, and has no attraction between electron and hole. Each method's edges are its own highest filled and lowest empty levels of the same cell with nothing added. They can be tail states, and they and the film's own traps can lie on the miscoordinated atoms that a fast quench leaves. U is the level at which a charge gains an electron less that at which it loses one. It is given only at sites where every carrier is on or beside the defect, and the spin on the Hf changes in both steps with no bond between anions made or broken, so its mean needn't be the difference of the mean levels. A carrier counts as spread if under about half of it lies in a sphere of 15 atoms' volume. So small a cell can't hold a shallow, hydrogen-like state. A state with no unpaired electron is spin-restricted. Each method has its own state of each charge, which is the lowest that it found, except that one with a spread carrier has to be 0.7 eV lower to count, and one with a carrier trapped elsewhere 0.5 eV. Charges that weren't tried can be lower, as the film itself can trap further carriers. A bond is any contact within 0.45 Å of the covalent radii's sum that no third atom bridges at over 80°. Formation energies have the Fermi level at the method's own valence edge, and exchange atoms with hcp Hf and tetragonal In. They leave out what the glass itself gained, where undoing the defect shows a gain. If the Hf held all the change, its formal valence would be the charge plus 3.", "charges_tried": ["+1", "0", "−1"], "sites": 6, "levels": [{"charges": "+1/0", "above_valence_edge_in_hse06_ev": null, "below_conduction_edge_in_hse06_ev": null, "above_valence_edge_by_site_in_hse06_ev": [null, null, null, null, null, null], "notes_on_hse06": ["At all 6 sites there is no value, as a carrier is spread over the cell at charge 0."]}, {"charges": "0/−1", "above_valence_edge_in_hse06_ev": null, "below_conduction_edge_in_hse06_ev": null, "above_valence_edge_by_site_in_hse06_ev": [null, null, null, null, null, null], "notes_on_hse06": ["At all 6 sites there is no value, as a carrier is spread over the cell at charge 0 and −1."]}], "states_in_hse06": [{"charge": "+1", "sites_where_it_is_the_lowest_of_the_charges_tried_somewhere_in_the_gap": 6, "sites_by_unpaired_electrons": {"0": 6}, "bonds_of_the_added_Hf": {"O": {"mean_number": 5.8, "mean_length_angstrom": 2.1}}, "formation_energy_in_r2scan_ev": {"mean": -6.89, "standard_deviation": 0.28, "sites": 6}}, {"charge": "0", "sites_by_where_its_carriers_lie": {"some spread over the cell": 6}, "sites_where_it_is_the_lowest_of_the_charges_tried_somewhere_in_the_gap": 0}, {"charge": "−1", "sites_by_where_its_carriers_lie": {"some spread over the cell": 6}, "sites_where_it_is_the_lowest_of_the_charges_tried_somewhere_in_the_gap": 0}], "film": {"cells": 6, "atoms_in_a_cell": {"Ga": 15, "In": 15, "O": 60, "Zn": 15}, "atoms_of_all_its_cells_by_number_of_bonds_in_r2scan": {"Ga": {"4": 48, "5": 37, "6": 5}, "In": {"5": 43, "6": 47}, "O": {"2": 1, "3": 147, "4": 210, "5": 2}, "Zn": {"3": 1, "4": 60, "5": 28, "6": 1}}, "density_in_r2scan_rvv10_g_per_cm3": 6.09, "static_dielectric_constant_in_r2scan": 12.78, "electronic_dielectric_constant_in_r2scan": 4.14, "gap_in_hse06_ev": 2.69, "gap_in_r2scan_ev": 1.5, "cells_found_to_trap_one_hole_stably_with_nothing_added_in_hse06": "6 of 6", "level_of_that_hole_above_valence_edge_in_hse06_ev": {"mean": 0.62, "standard_deviation": 0.11, "sites": 6}, "cells_found_to_trap_one_electron_stably_with_nothing_added_in_hse06": "0 of 6"}, "run_times": ["a batch of r²SCAN relaxations in our DFT code, 64 runs (105 atoms): 16 to 528 s each on 16 vCPUs (AMD EPYC, Intel Xeon).", "a batch of r²SCAN single points in our DFT code, 6 runs (105 atoms): 10 to 14 s each on 16 vCPUs (AMD EPYC).", "a batch of HSE06 relaxations in our DFT code, 30 runs (105 atoms): 67 to 934 s each on 16 vCPUs (AMD EPYC).", "a batch of HSE06 single points in our DFT code, 6 runs (105 atoms): 35 to 43 s each on 16 vCPUs (AMD EPYC)."]}